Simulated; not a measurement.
{"material": "amorphous SiO₂/largely crystalline HfO₂ with an oxide layer of 75% Dy and 25% Ca", "family": "dipole layers between amorphous silica and largely crystalline hafnia", "design": {"dopant": "Ca", "codopant": "Dy", "share": 75}, "added_cations_1e14_per_cm2": {"Ca": 1.81, "Dy": 5.44}, "method": "Learned potentials made this structure. NEP89 quenched the two films, and PET-MAD relaxed them, and then, with every mass set to 25 u, melted the middle of the stack at 5000 K, held it at 3200 K for 4.5 ps, cooled it to 1400 K in 9 ps and then to 100 K, and relaxed it. r²SCAN in our DFT code at 500 eV (PAW, Γ point, dipole correction) then relaxed it for up to 12 steps, towards 0.12 eV/Å. Atoms tagged 0 stayed where the potentials put them, and those tagged 2 moved as one body. The undoped stacks' and crystalline oxides' values were calculated beforehand in our DFT code, with the same PAW files. A threshold shift is the vacuum step of a blank, which is the same stack with a layer of HfO₂, less this stack's. The learned potential is poor for open 4f shells, so it melted Y in place of Dy, and only the DFT relaxation tells the two apart. There Dy is trivalent, with its 4f electrons held in the core, so their levels are left out of the gap.", "check_against_measurements": "This method missed its check: for six elements, differences between mean shifts were 0.32 V off, where 0.25 was allowed and predicting no change gives 0.44. That supports a large change's direction, and not its size. The other quantities are unchecked. No measured shift was compared for Ca. Measured with Dy alone, in other stacks: about −0.25 V from a 1 nm cap, of which an unknown share reached the interface (Van Elshocht et al., Journal of Vacuum Science and Technology B 27, 209, 2009).", "limits": "There is no silicon channel, gate metal or fixed charge, and the layer was put at the interface by hand. The potentials have no explicit long-range electrostatics. PET-MAD's energies favour large dipoles more than r²SCAN's do, so it probably exaggerates differences between layers. The slab's free faces can set its gap. The melt's height is fixed by an assumed volume for each oxide, which the added thickness mostly repeats.", "note": "This is one small glass. Its step scatters from glass to glass by 0.6 to 1.2 V, depending on the layer, so only the mean of many is a prediction. A state's shares are as our DFT code divides it among the atoms, and another division would give other shares.", "caution": "Some of these results are doubtful; see the notes after them.", "zero_of_the_shifts": "The blank only adds HfO₂ to HfO₂, which should shift nothing, yet its vacuum step lies 0.26 ± 0.05 V from that of the stack with no layer, for an unknown cause. So the zero of these shifts is unsure by about that much, and those from the blank were mostly more negative than the measured ones.", "threshold_shift_of_all_cells_V": {"mean": -0.595, "standard_error": 0.078, "cells": 128, "mean_from_the_stack_with_no_layer": -0.33}, "r2SCAN": {"vacuum_step_hafnia_less_silica_eV": 0.491, "slab_gap_eV": 3.747, "highest_filled_state_shares": {"Si": 0.0, "O": 0.95, "Hf": 0.04, "Dy": 0.0, "Ca": 0.0}, "lowest_empty_state_shares": {"Si": 0.23, "O": 0.71, "Hf": 0.01, "Dy": 0.04, "Ca": 0.02}, "threshold_shift_V": -2.018, "largest_force_left_eV_per_angstrom": 0.109, "dopants": {"Ca": {"effective_coordination_number": 4.87, "oxygen_bond_angstrom": 2.391, "share_of_its_oxygens_on_Si": 0.55, "share_of_its_oxygens_on_Hf": 0.45}, "Dy": {"effective_coordination_number": 5.16, "oxygen_bond_angstrom": 2.24, "share_of_its_oxygens_on_Si": 0.43, "share_of_its_oxygens_on_Hf": 0.61}}, "Si_O_Si_bridges": 41, "oxygens_on_one_Si": 14, "O_O_bonds": 0}, "structure_from_the_learned_potentials": {"cell_angstrom": [10.5, 10.5, 29.0], "elements": "Si Si O O Si O Si O Si Si O O O O O O Si O O Si O O Si O O O O O Si O O O O Si O O Si Si O O Si O Si Si O O Si Si O O O O O O Si O O O O O O O Si O O Si O Si Si O O Si O O O Hf Hf O Hf Hf O Hf Hf O O O O O O Hf O O O O O O O O O Hf Hf O O O Hf Hf O O O Hf O O O O Hf O Hf O O Hf Hf O Hf Hf Hf Hf O O O O O Hf O Hf O O O O O Hf O O O Hf O O O Dy O Dy Dy Dy O Dy Ca O Dy O O Ca O O O", "tags": "1010111100011110001000011011000000011001111000111010100111000110000100011122122211121221221112212221211211121222212111221211212111222211212111221111111111111111111", "positions_angstrom": [[1.798, 0.499, 11.725], [3.743, 7.962, 6.123], [3.076, 7.182, 18.076], [6.683, 7.696, 8.018], [4.368, 5.715, 13.262], [1.225, 7.733, 9.503], [5.44, 7.836, 11.389], [2.751, 5.632, 9.233], [7.82, 4.75, 7.176], [2.595, 2.684, 7.452], [5.491, 1.182, 6.289], [9.808, 7.839, 13.148], [5.745, 4.891, 12.765], [4.329, 6.951, 12.142], [4.791, 8.886, 10.366], [7.615, 5.301, 8.694], [2.109, 6.927, 8.432], [10.08, 1.79, 8.288], [6.369, 6.743, 10.479], [6.416, 6.373, 8.902], [4.412, 10.348, 8.251], [3.906, 3.559, 7.771], [4.159, 0.345, 6.715], [6.726, 2.763, 11.226], [6.617, 8.428, 12.295], [9.396, 4.462, 7.012], [7.147, 2.848, 13.781], [4.815, 1.084, 10.659], [6.806, 7.455, 6.406], [1.114, 6.364, 7.3], [6.284, 1.548, 8.786], [2.072, 2.208, 8.888], [2.573, 7.153, 5.27], [4.028, 4.717, 8.892], [5.128, 5.672, 8.239], [0.612, 1.43, 10.906], [10.466, 8.747, 9.313], [6.64, 1.864, 7.22], [7.368, 5.939, 6.15], [2.687, 10.384, 10.502], [9.962, 9.226, 12.318], [2.444, 1.357, 12.866], [7.971, 6.578, 15.627], [9.496, 8.738, 6.478], [3.752, 9.564, 5.823], [1.523, 3.654, 6.779], [6.278, 2.081, 14.974], [0.762, 1.278, 9.27], [4.751, 3.754, 10.026], [0.493, 5.216, 5.083], [3.142, 4.714, 13.22], [6.892, 3.44, 6.943], [0.998, 9.724, 12.33], [9.544, 8.254, 8.039], [1.056, 6.641, 5.708], [9.603, 8.746, 10.717], [8.985, 10.353, 12.943], [0.637, 10.178, 8.986], [3.296, 7.754, 7.687], [2.926, 1.389, 6.561], [8.011, 1.134, 6.823], [6.315, 0.506, 14.612], [5.638, 2.351, 10.103], [10.473, 7.84, 5.525], [5.292, 7.533, 5.79], [9.605, 1.288, 6.794], [10.063, 10.273, 6.413], [4.187, 10.307, 9.882], [0.107, 3.94, 6.075], [7.954, 8.522, 5.936], [10.096, 2.412, 5.686], [6.891, 3.805, 12.486], [3.179, 0.655, 18.007], [8.197, 4.088, 18.21], [1.934, 3.993, 22.1], [8.654, 0.492, 23.482], [0.184, 4.037, 16.074], [4.652, 7.498, 21.907], [3.407, 0.494, 23.492], [6.068, 2.243, 22.382], [5.514, 7.343, 18.244], [4.319, 7.457, 19.862], [1.854, 2.213, 18.414], [9.904, 3.996, 21.896], [0.562, 2.31, 20.217], [9.903, 0.495, 21.9], [4.703, 2.247, 23.858], [0.557, 9.179, 20.234], [4.653, 0.498, 21.904], [0.82, 5.744, 22.382], [5.756, 5.763, 20.283], [5.859, 0.602, 18.162], [5.804, 2.26, 20.225], [9.902, 7.495, 21.897], [1.933, 7.496, 22.102], [5.626, 4.044, 18.322], [9.951, 2.246, 23.856], [7.511, 9.245, 23.906], [7.51, 5.74, 23.911], [6.883, 2.461, 18.347], [6.068, 9.244, 22.384], [3.269, 2.182, 19.995], [1.431, 5.559, 16.252], [2.26, 2.244, 23.917], [1.791, 5.675, 18.541], [9.864, 0.473, 19.816], [0.523, 5.774, 20.145], [2.261, 9.245, 23.916], [8.627, 9.462, 19.529], [3.405, 7.494, 23.494], [7.182, 0.494, 22.09], [4.653, 4.001, 21.906], [1.933, 0.494, 22.104], [1.658, 2.622, 16.352], [0.82, 2.244, 22.386], [5.812, 9.219, 20.217], [7.017, 5.71, 18.618], [4.444, 6.411, 14.721], [9.952, 9.24, 23.856], [8.657, 7.49, 23.483], [9.556, 3.952, 19.768], [7.51, 2.242, 23.905], [4.491, 0.509, 19.74], [9.636, 7.518, 19.719], [0.819, 9.243, 22.385], [4.405, 7.46, 16.393], [7.183, 3.994, 22.092], [2.901, 4.02, 18.314], [0.266, 3.326, 14.227], [5.769, 8.858, 16.087], [7.18, 7.492, 22.098], [3.405, 3.994, 23.493], [9.952, 5.741, 23.853], [8.656, 3.991, 23.481], [3.188, 5.743, 20.125], [8.641, 8.122, 15.842], [4.702, 5.745, 23.868], [8.191, 7.327, 18.347], [2.26, 5.745, 23.913], [4.303, 3.98, 19.841], [3.341, 9.255, 19.844], [8.525, 5.694, 20.129], [4.704, 9.246, 23.862], [6.066, 5.742, 22.389], [8.333, 4.485, 12.204], [4.686, 2.408, 15.063], [0.328, 3.975, 18.181], [8.191, 6.645, 12.194], [7.405, 6.773, 14.122], [1.903, 9.281, 18.259], [7.326, 9.191, 14.275], [2.641, 2.951, 14.292], [9.36, 5.676, 15.651], [6.904, 9.085, 18.236], [9.448, 2.268, 12.839], [6.805, 5.997, 16.531], [0.307, 7.376, 15.781], [8.533, 2.018, 19.534], [0.405, 7.471, 17.994], [4.382, 0.216, 16.097], [2.887, 8.807, 16.134], [7.099, 2.309, 16.345], [0.503, 0.576, 18.183]]}, "structure_after_r2SCAN": {"cell_angstrom": [10.5, 10.5, 29.0], "elements": "Si Si O O Si O Si O Si Si O O O O O O Si O O Si O O Si O O O O O Si O O O O Si O O Si Si O O Si O Si Si O O Si Si O O O O O O Si O O O O O O O Si O O Si O Si Si O O Si O O O Hf Hf O Hf Hf O Hf Hf O O O O O O Hf O O O O O O O O O Hf Hf O O O Hf Hf O O O Hf O O O O Hf O Hf O O Hf Hf O Hf Hf Hf Hf O O O O O Hf O Hf O O O O O Hf O O O Hf O O O Dy O Dy Dy Dy O Dy Ca O Dy O O Ca O O O", "tags": "1010111100011110001000011011000000011001111000111010100111000110000100011122122211121221221112212221211211121222212111221211212111222211212111221111111111111111111", "positions_angstrom": [[1.896, 0.456, 11.682], [3.743, 7.962, 6.123], [3.352, 7.054, 17.913], [6.683, 7.696, 8.018], [4.547, 5.648, 13.132], [1.228, 7.734, 9.492], [5.566, 7.867, 11.388], [2.745, 5.626, 9.22], [7.82, 4.75, 7.176], [2.595, 2.684, 7.452], [5.491, 1.182, 6.289], [9.954, 7.782, 13.023], [5.955, 4.927, 12.587], [4.453, 6.993, 12.143], [4.909, 8.927, 10.373], [7.615, 5.301, 8.694], [2.109, 6.927, 8.432], [10.08, 1.79, 8.288], [6.417, 6.751, 10.454], [6.416, 6.373, 8.902], [4.412, 10.348, 8.251], [3.906, 3.559, 7.771], [4.159, 0.345, 6.715], [6.819, 2.767, 11.124], [6.796, 8.423, 12.232], [9.396, 4.462, 7.012], [7.325, 2.846, 13.651], [4.831, 1.104, 10.662], [6.806, 7.455, 6.406], [1.114, 6.364, 7.3], [6.284, 1.548, 8.786], [2.072, 2.208, 8.888], [2.573, 7.153, 5.27], [4.028, 4.717, 8.892], [5.128, 5.672, 8.239], [0.66, 1.362, 10.891], [10.492, 8.77, 9.286], [6.64, 1.864, 7.22], [7.368, 5.939, 6.15], [2.729, 10.353, 10.417], [10.1, 9.205, 12.284], [2.618, 1.301, 12.777], [8.248, 6.475, 15.468], [9.496, 8.738, 6.478], [3.752, 9.564, 5.823], [1.523, 3.654, 6.779], [6.475, 2.004, 14.814], [0.778, 1.258, 9.258], [4.754, 3.754, 10.015], [0.493, 5.216, 5.083], [3.355, 4.624, 12.979], [6.892, 3.44, 6.943], [1.148, 9.655, 12.28], [9.544, 8.254, 8.039], [1.056, 6.641, 5.708], [9.653, 8.824, 10.678], [9.174, 10.334, 12.956], [0.685, 10.174, 8.899], [3.296, 7.754, 7.687], [2.926, 1.389, 6.561], [8.011, 1.134, 6.823], [6.478, 0.45, 14.384], [5.656, 2.363, 10.099], [10.473, 7.84, 5.525], [5.292, 7.533, 5.79], [9.605, 1.288, 6.794], [10.063, 10.273, 6.413], [4.248, 10.31, 9.88], [0.107, 3.94, 6.075], [7.954, 8.522, 5.936], [10.096, 2.412, 5.686], [7.075, 3.803, 12.366], [3.461, 0.5, 17.816], [8.517, 3.918, 17.986], [2.235, 3.833, 21.901], [8.955, 0.332, 23.282], [0.403, 3.945, 15.956], [4.953, 7.337, 21.707], [3.708, 0.334, 23.292], [6.369, 2.083, 22.182], [5.801, 7.196, 18.029], [4.626, 7.303, 19.677], [2.147, 2.064, 18.232], [10.206, 3.836, 21.696], [0.863, 2.152, 20.014], [10.205, 0.335, 21.7], [5.004, 2.087, 23.658], [0.853, 9.028, 20.03], [4.954, 0.338, 21.704], [1.122, 5.584, 22.182], [6.049, 5.614, 20.074], [6.147, 0.451, 17.948], [6.109, 2.1, 20.018], [10.203, 7.335, 21.697], [2.234, 7.336, 21.902], [5.938, 3.872, 18.126], [10.252, 2.086, 23.656], [7.812, 9.085, 23.706], [7.812, 5.58, 23.711], [7.182, 2.294, 18.164], [6.369, 9.084, 22.184], [3.572, 2.028, 19.794], [1.69, 5.429, 16.069], [2.562, 2.084, 23.718], [2.094, 5.523, 18.384], [10.159, 0.314, 19.623], [0.815, 5.626, 19.963], [2.563, 9.084, 23.717], [8.931, 9.312, 19.298], [3.707, 7.334, 23.294], [7.484, 0.334, 21.891], [4.954, 3.841, 21.707], [2.234, 0.334, 21.904], [1.894, 2.512, 16.184], [1.121, 2.084, 22.186], [6.122, 9.056, 20.0], [7.319, 5.54, 18.42], [4.648, 6.208, 14.634], [10.253, 9.08, 23.657], [8.958, 7.33, 23.283], [9.848, 3.791, 19.589], [7.811, 2.081, 23.705], [4.794, 0.354, 19.541], [9.923, 7.362, 19.536], [1.12, 9.083, 22.185], [4.631, 7.338, 16.238], [7.484, 3.834, 21.892], [3.207, 3.875, 18.117], [0.502, 3.253, 14.102], [5.987, 8.743, 15.88], [7.481, 7.332, 21.898], [3.707, 3.834, 23.293], [10.253, 5.581, 23.654], [8.957, 3.831, 23.281], [3.483, 5.587, 19.937], [8.888, 8.02, 15.712], [5.004, 5.585, 23.668], [8.484, 7.161, 18.17], [2.561, 5.584, 23.713], [4.608, 3.824, 19.644], [3.649, 9.107, 19.655], [8.813, 5.516, 19.933], [5.006, 9.086, 23.663], [6.367, 5.582, 22.19], [8.518, 4.451, 12.048], [4.895, 2.365, 14.924], [0.639, 3.856, 18.022], [8.348, 6.616, 12.055], [7.633, 6.694, 13.983], [2.182, 9.142, 18.105], [7.531, 9.117, 14.204], [2.85, 2.917, 14.178], [9.641, 5.591, 15.463], [7.195, 8.927, 18.039], [9.604, 2.243, 12.807], [7.103, 5.832, 16.35], [0.601, 7.281, 15.657], [8.834, 1.857, 19.337], [0.69, 7.324, 17.822], [4.602, 0.102, 15.902], [3.09, 8.642, 15.94], [7.366, 2.164, 16.147], [0.796, 0.428, 17.984]]}, "notes_on_the_results": {"known_limit": "Where our DFT code holds a lanthanide's 4f shell in the core, it uses pslibrary's PAW files with an added f projector. That projector was set by agreement with VASP, so a repeat in VASP isn't wholly independent. "}, "run_times": ["melt and quench of 2 cells with the learned potential PET-MAD, 64 runs (163 atoms): 2,611 to 8,496 s each on 4 vCPUs (AMD EPYC, Intel Xeon).", "r²SCAN relaxation in our DFT code, 128 runs (163 atoms): 133 to 1,072 s each on 16 vCPUs (AMD EPYC, Intel Xeon).", "HSE06 single point in our DFT code, 4 runs (163 atoms): 507 to 1,267 s each on 16 vCPUs (AMD EPYC, Intel Xeon)."]}